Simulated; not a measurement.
{"material": "amorphous Al₂O₃", "defect": "Zn in place of Al", "method": "These results are calculated by density functional theory, in the hybrid HSE06 unless a key names another functional. The film is modelled by 6 periodic cells, with no surface, which were chosen from 8 for a low energy and a wide gap. First the learned potential PET-MAD-S 1.6 quenched them from the melt at about 60 K/ps, with springs to keep hot anions from pairing. r²SCAN then aged each by keeping whichever of over 100 local disturbances lowered it, and r²SCAN+rVV10 relaxed it to zero stress. Plain r²SCAN then relaxed its atoms once more. Each site is a random Al atom of a cell. The film only relaxes about the defect, and isn't melted or annealed with it, so an impurity that was there during growth may be bonded otherwise. Our plane-wave PAW DFT code relaxed each charge at fixed volume and spin, first in r²SCAN (500 eV) from distorted starts and from the neighbouring charges' structures, and then in HSE06 (450 eV) from the best of those, at the k-point (¼, ¼, ¼), with Γ too for the band edges. Spin–orbit coupling and zero-point motion are left out. Charged cells have Kumagai and Oba's correction, and vertical levels that of Gake et al., both in our own code, with the film's dielectric constants from perturbation theory in r²SCAN, at Γ in one to three of its cells.", "known_error": "In our tests, mostly on vacancies, H and main-group guests in oxides and nitrides, a site's thermodynamic level in HSE06 moved by 0.05 eV in VASP at the same structures (root mean square), by 0.2 in a cell four times as large, and by 0.2 with 60% more starts, which moved a mean of six sites by 0.1. Most hardly moved, and a few by 1 eV or more. Those starts moved HSE06's vertical levels by 0.4 eV, and formation energies in both HSE06 and r²SCAN by 0.2, apart from two sites in Si₃N₄. Where we compared them, HSE06's gaps of such cells lay from about 1.5 eV under measured ones (SiO₂ and AlN) to about 1 over (Nb₂O₅), so whether a level near an edge is in a real film's gap isn't settled.", "check_against_measurements": "In HSE06, eleven vertical levels in amorphous oxides were 0.9 eV from measured absorption, photoemission and detrapping energies (root mean square), which misses our bar of 0.6, though an absorption also has the attraction that these leave out. The error in a change was 1.2 eV, against 2.1 for predicting none. HSE06's thermodynamic levels in two silicate glasses failed against redox potentials in melts: under 80% of pairs were in order, and changes were worse than predicting none. A melt compensates each charge and these cells don't, and the errors follow the defect's charge, by about 1 eV for each unit.", "definitions": "A level is the Fermi level at which two relaxed charges are equal in energy, whatever barrier lies between them. A vertical level keeps the atoms of its first charge, and has no attraction between electron and hole. Each method's edges are its own highest filled and lowest empty levels of the same cell with nothing added. They can be tail states, and they and the film's own traps can lie on the miscoordinated atoms that a fast quench leaves. U is the level at which a charge gains an electron less that at which it loses one. It is given only at sites where every carrier is on or beside the defect, and the spin on the Zn changes in both steps with no bond between anions made or broken, so its mean needn't be the difference of the mean levels. A carrier counts as spread if under about half of it lies in a sphere of 15 atoms' volume. So small a cell can't hold a shallow, hydrogen-like state. A state with no unpaired electron is spin-restricted. Each method has its own state of each charge, which is the lowest that it found, except that one with a spread carrier has to be 0.7 eV lower to count, and one with a carrier trapped elsewhere 0.5 eV. Charges that weren't tried can be lower, as the film itself can trap further carriers. A bond is any contact within 0.45 Å of the covalent radii's sum that no third atom bridges at over 80°. Formation energies have the Fermi level at the method's own valence edge, and exchange atoms with hcp Zn and fcc Al. They leave out what the glass itself gained, where undoing the defect shows a gain. If the Zn held all the change, its formal valence would be the charge plus 3. An atom's spin or share is that in its Voronoi cell.", "charges_tried": ["0", "−1"], "site": "2 of 6", "place_angstrom": [6.62, 8.23, 0.24], "bonds_of_the_Al_that_was_there_in_r2scan": "O at 1.76, O at 1.79, O at 1.84, O at 1.90, O at 1.95 Å", "the_host_cells_atoms_by_number_of_bonds_in_r2scan": {"Al": {"4": 15, "5": 23, "6": 6}, "O": {"3": 53, "4": 13}}, "structure_before_relaxing_made_from_the_r2scan_host": {"lattice_angstrom": [[10.613, 0.201, -0.081], [0.205, 10.437, 0.081], [-0.082, 0.079, 10.507]], "positions_angstrom": {"Al1": [0.09, 1.56, 0.84], "Al2": [10.36, 4.73, 2.03], "Al3": [6.08, 9.12, 5.41], "Al4": [9.08, 7.19, 0.72], "Al5": [10.92, 10.19, 6.19], "Al6": [1.1, 4.56, 4.69], "Al7": [9.06, 8.56, 5.36], "Al8": [1.17, 6.33, 0.69], "Al9": [4.14, 3.89, 6.07], "Al10": [7.08, 5.2, 1.77], "Al11": [8.58, 2.74, 2.85], "Al12": [2.58, 0.48, 10.49], "Al13": [9.51, 4.34, 10.03], "Al14": [2.22, 7.5, 3.26], "Al15": [2.23, 0.08, 2.8], "Al16": [2.49, 2.92, 2.47], "Al17": [5.13, 1.25, 6.06], "Al18": [7.21, 7.86, 8.08], "Al19": [0.53, 5.56, 7.91], "Al20": [8.42, 10.6, 7.16], "Al21": [1.73, 3.21, 9.79], "Al22": [7.7, 0.56, 4.2], "Al23": [4.94, 3.39, 0.65], "Al24": [4.23, 6.46, 1.15], "Al25": [4.42, 6.78, 4.52], "Al26": [8.57, 10.39, 1.24], "Al27": [3.4, 0.84, 7.99], "Al28": [3.11, 9.39, 5.75], "Al29": [7.22, 7.48, 3.51], "Al30": [3.38, 5.25, 9.05], "Al31": [4.31, 8.61, 8.99], "Al32": [5.32, 0.55, 1.58], "Al33": [9.28, 2.84, 5.79], "Al34": [1.35, 7.0, 5.89], "Al35": [0.6, 8.96, 0.97], "Al36": [8.89, 1.88, 8.99], "Al37": [0.77, 8.59, 8.83], "Al38": [8.07, 4.79, 7.88], "Al39": [5.87, 0.5, 9.29], "Al40": [1.98, 2.05, 5.36], "Al41": [5.67, 2.74, 3.42], "Al42": [5.21, 6.2, 7.2], "Al43": [8.29, 5.3, 4.63], "O44": [8.32, 8.74, 7.01], "O45": [2.55, 9.13, 3.89], "O46": [5.61, 7.96, 4.1], "O47": [4.9, 7.86, 0.37], "O48": [7.68, 9.16, 4.2], "O49": [2.32, 1.61, 3.64], "O50": [1.3, 4.11, 2.92], "O51": [4.42, 4.56, 7.69], "O52": [2.65, 3.84, 5.13], "O53": [8.09, 3.51, 9.12], "O54": [4.93, 5.49, 5.53], "O55": [3.56, 0.18, 1.6], "O56": [6.92, 5.65, 3.52], "O57": [7.93, 7.68, 9.81], "O58": [6.89, 6.04, 7.9], "O59": [4.64, 10.19, 5.4], "O60": [0.76, 0.08, 1.77], "O61": [8.58, 7.0, 4.72], "O62": [9.1, 1.82, 7.19], "O63": [3.36, 1.94, 6.51], "O64": [9.35, 4.43, 3.54], "O65": [6.83, 9.94, 0.89], "O66": [7.57, 0.63, 8.7], "O67": [8.4, 4.39, 6.17], "O68": [5.33, 2.82, 5.15], "O69": [6.1, 9.01, 8.99], "O70": [10.71, 7.76, 10.08], "O71": [4.14, 6.87, 8.51], "O72": [3.13, 7.54, 5.64], "O73": [3.75, 6.57, 2.88], "O74": [10.49, 2.8, 9.6], "O75": [10.85, 8.54, 5.49], "O76": [1.85, 2.16, 0.93], "O77": [9.48, 8.92, 1.32], "O78": [8.15, 2.31, 4.53], "O79": [1.4, 6.33, 4.22], "O80": [1.78, 4.55, 8.55], "O81": [2.77, 6.14, 10.64], "O82": [0.5, 5.4, 6.19], "O83": [0.35, 2.83, 5.37], "O84": [1.73, 7.82, 1.67], "O85": [5.88, 7.9, 6.69], "O86": [1.59, 0.27, 5.76], "O87": [7.36, 7.29, 1.71], "O88": [10.36, 6.49, 1.81], "O89": [0.6, 4.6, 0.35], "O90": [8.48, 0.91, 2.59], "O91": [5.16, 1.19, 7.84], "O92": [9.6, 5.42, 8.55], "O93": [9.32, 0.88, 0.03], "O94": [9.36, 10.47, 5.44], "O95": [4.26, 3.12, 2.33], "O96": [1.21, 7.22, 7.77], "O97": [6.96, 3.41, 2.33], "O98": [9.81, 3.02, 1.61], "O99": [6.74, 0.37, 5.86], "O100": [2.28, 1.61, 9.1], "O101": [5.49, 5.13, 0.93], "O102": [5.94, 1.0, 3.18], "O103": [5.6, 1.76, 0.26], "O104": [8.56, 5.19, 0.74], "O105": [3.3, 9.5, 7.62], "O106": [3.5, 3.78, 10.14], "O107": [4.25, 10.33, 9.73], "O108": [1.6, 9.6, 10.1], "O109": [10.49, 9.99, 7.86], "Zn110": [6.62, 8.23, 0.24]}}, "gap_in_hse06_ev": 5.55, "gap_in_r2scan_ev": 4.45, "levels": [{"charges": "0/−1", "above_valence_edge_in_hse06_ev": 0.94, "below_conduction_edge_in_hse06_ev": 4.62, "above_valence_edge_in_r2scan_ev": 0.49, "notes_on_hse06": ["Here the spin changes on the atoms beside the Zn, and hardly on the Zn itself."]}], "vertical_levels": [{"from_charge": "0", "to_charge": "−1", "above_valence_edge_in_hse06_ev": 2.53, "below_conduction_edge_in_hse06_ev": 3.03}, {"from_charge": "−1", "to_charge": "0", "above_valence_edge_in_hse06_ev": 0.03, "below_conduction_edge_in_hse06_ev": 5.53}], "states_in_hse06": [{"charge": "0", "unpaired_electrons": 1, "carriers": "on or beside the defect", "lowest_of_the_charges_tried_at_fermi_levels": "below 0.94 eV", "formation_energy_in_r2scan_ev": 5.82, "bonds_of_the_added_Zn": "O at 1.87, O at 1.99, O at 1.99, O at 2.11, O at 2.12 Å", "atoms_with_most_spin": [{"atom": "O57", "spin": 0.85, "from_the_added_atom_angstrom": 2.1, "bonds": "Al at 1.92, Al at 2.00, Zn at 2.11 Å"}], "unpaired_electrons_tried_in_either_method": [1], "starts": {"HSE06": 3, "r²SCAN": 9}, "largest_force_ev_per_angstrom": 0.019, "relaxed_positions_of_atoms_that_moved_over_0.15_angstrom": {"Al18": [7.13, 7.87, 7.95], "O47": [4.64, 7.93, 0.33], "O57": [8.02, 7.55, 9.71], "O65": [6.83, 10.11, 0.8], "O87": [7.46, 7.22, 1.8], "Zn110": [6.49, 8.2, 0.37]}}, {"charge": "−1", "unpaired_electrons": 0, "lowest_of_the_charges_tried_at_fermi_levels": "above 0.94 eV", "formation_energy_in_r2scan_ev": 6.3, "correction_included_in_hse06_ev": 0.19, "bonds_of_the_added_Zn": "O at 1.89, O at 1.96, O at 2.03, O at 2.04, O at 2.18 Å", "unpaired_electrons_tried_in_either_method": [0], "starts": {"HSE06": 1, "r²SCAN": 6}, "largest_force_ev_per_angstrom": 0.032, "relaxed_positions_of_atoms_that_moved_over_0.15_angstrom": {"O47": [4.68, 7.93, 0.33], "O65": [6.82, 10.1, 0.78], "O69": [6.06, 9.03, 8.83], "O87": [7.5, 7.16, 1.82]}}]}